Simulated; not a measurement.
{"formula": "Ca2RhIrSi2", "space_group": "Ibam", "property": "relaxed structure and formation energy", "method": {"name": "r²SCAN", "program": "dft", "known_error": "On alloys and other crystals with few anions or none in our tests, it missed measured formation enthalpies by 0.05 eV per atom and volumes by 1.5% on average. Its competing phases and elements may have used any of our builds. Put on one zero, their energies agreed within 0.13 meV per atom in nine of ten, but about one magnetic run in fifty ended in another state."}, "notes": ["A learned potential took the relaxation's first steps, and DFT finished it. No distortion of lower symmetry was looked for, except any that an order of spins or orbitals brings, so the crystal may be unstable against one.", "The values with spin–orbit coupling rest on a further run, with no atom moved. All the others leave it out.", "The hull is built from a list of measured and predicted phases of these elements, in the same method. Most of those were relaxed by a learned potential and then loosely by DFT, which in a few left the potential's cell as it was.", "In our tests the cohesive energies of 22 transition metals missed by 0.4 eV per atom on average, and a compound carries its elements' errors in proportion.", "The states at the Fermi level are averaged over about 0.1 eV.", "The formation energy is relative to fcc Ca, fcc Rh, fcc Ir and diamond Si.", "Our list of phases has no other structure of this formula, so none was compared."], "values": {"formation_energy_eV_per_atom": -0.889, "energy_above_hull_meV_per_atom": 25, "cohesive_energy_eV_per_atom": 5.23, "band_gap_eV": 0.0, "states_at_fermi_level_per_eV_per_atom": 0.44, "unenhanced_sommerfeld_coefficient_mJ_per_K2_per_mol_of_atoms": 1.03, "density_g_per_cm3": 6.1, "volume_Å3_per_atom": 19.59, "magnetic_order": "none", "formation_energy_with_spin_orbit_eV_per_atom": -0.879, "band_gap_with_spin_orbit_eV": 0.0, "states_at_fermi_level_with_spin_orbit_per_eV_per_atom": 0.45, "dimensions_of_bonding": 3, "is_polar": false, "nearest_neighbours_Å": {"Ir–Si": 2.41, "Rh–Si": 2.43, "Ca–Rh": 3.08}, "neighbours": {"Ca": "2 Rh at 3.08 Å, 6 Si (4 at 3.08, 1 at 3.38 and 1 at 3.58 Å), 2 Ir at 3.09 Å and 4 Ca at 3.74 Å", "Rh": "4 Si at 2.43 Å, 2 Rh at 2.91 Å, 2 Ir at 2.91 Å and 4 Ca at 3.08 Å", "Ir": "4 Si at 2.41 Å, 2 Ir at 2.91 Å, 2 Rh at 2.91 Å and 4 Ca at 3.09 Å", "Si": "2 Ir at 2.41 Å, 2 Rh at 2.43 Å and 5 Ca (4 at 3.08 and 1 at 3.38 Å) [1 more Ca at 3.58 Å]"}, "shortest_distances_of_other_pairs_Å": {"Si–Si": 3.85}, "lowest_mixture_of_other_formulas": [{"formula": "Ca3Ir2Si2", "space_group": "Pbcm", "share_of_atoms": 0.583, "formation_energy_eV_per_atom": -0.819, "structure_is_from": "Alexandria"}, {"formula": "CaRh2Si2", "space_group": "I4/mmm", "share_of_atoms": 0.417, "formation_energy_eV_per_atom": -1.046, "structure_is_from": "the Materials Project"}], "energy_above_that_mixture_meV_per_atom": 25}, "structure": {"cell": {"a": 5.814, "b": 13.91, "c": 5.813}, "sites": [["Ca", "8j", 0.2473, 0.1652, 0], ["Rh", "4a", 0, 0, 0.25], ["Ir", "4b", 0.5, 0, 0.25], ["Si", "8j", 0.2477, 0.408, 0]], "relaxed_in": "r²SCAN", "before_relaxation": {"source": "a calculated one from the Alexandria database", "space_group": "Ibam", "cell": {"a": 5.844, "b": 13.932, "c": 5.841}, "sites": [["Ca", "8j", 0.2472, 0.1667, 0], ["Rh", "4a", 0, 0, 0.25], ["Ir", "4b", 0.5, 0, 0.25], ["Si", "8j", 0.2477, 0.4067, 0]]}}, "notes_on_the_results": {"notes": ["No lower state came from starting with parallel or opposed spins."]}, "run_times": {"relaxation_and_ground_state": ["The learned potential PET-MAD, first guess at the structure, which DFT may not use (12 atoms): 9 s on 4 vCPUs (Intel Xeon).", "r²SCAN single point, 7 runs (12 atoms): from 12 s (144 k-points, light settings) to 44 s (144 k-points, spin-polarised, light settings) on 4 vCPUs (AMD EPYC), summing to 2.9 min.", "r²SCAN single point, 4 runs: from 10 s (12 atoms, 432 k-points) to 22 s (24 atoms, 72 k-points, spin-polarised, light settings) on 16 vCPUs (AMD EPYC), summing to 56 s.", "r²SCAN relaxation (12 atoms, 160 k-points, 6 steps): 11 s on 16 vCPUs (AMD EPYC).", "r²SCAN single point with band energies (12 atoms, 200 k-points, bands at 169 k-points): 19 s on 16 vCPUs (AMD EPYC).", "r²SCAN single point with density of states (12 atoms, 75 k-points, 600-point k-mesh for the density of states): 12 s on 16 vCPUs (AMD EPYC).", "r²SCAN+SOC single point with density of states (12 atoms, 75 k-points, 600-point k-mesh for the density of states): 39 s on 16 vCPUs (AMD EPYC).", "Together these used 49 vCPU-minutes."]}}